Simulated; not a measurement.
{"formula": "InAl3P4", "space_group": "P-43m", "property": "core-level binding energy in X-ray photoemission", "of": {"line": "P 2p3/2"}, "method": {"name": "HSE06 without the valence electrons' spin–orbit coupling, with a core electron taken out of one atom in a supercell of 32 atoms, and the valence electrons relaxed (ΔSCF)", "program": "dft", "known_error": "In our tests without moments, this calculation in HSE06 missed 25 measured lines of B to Ti by 0.45 eV on average, mostly on the low side."}, "notes": ["The hole leaves the supercell charged. The DFT code adds 0.30 eV for its periodic images, with the electrons' permittivity of 7.8 that it gives in r²SCAN.", "Counted from the valence band's top, an energy tells as much of that top as of the atom's charge, and a spectrum that is counted from the Fermi level would lie higher.", "The energies are the calculation's own, with no measured line to set their scale. In the supercell, the DFT code's search for a lower state of the electrons was off. Satellites, vibrations and surfaces are left out.", "The remaining notes are on the crystal's structure and ground state.", "The gap in r²SCAN is typically 20 to 30% too narrow, by our tests."], "values": {"binding_energy_from_the_valence_band_top_eV": 127.4, "counted_from": "the valence band's top"}, "structure": {"cell": {"a": 5.58}, "sites": [["In", "1a", 0, 0, 0], ["Al", "3c", 0, 0.5, 0.5], ["P", "4e", 0.261, 0.261, 0.261]], "relaxed_in": "r²SCAN", "starting_structure": "an ordered model of a disordered alloy, made by putting other elements into a structure from the Materials Project or the Crystallography Open Database and relaxing it with the learned potential PET-OMat"}, "ground_state": {"method": "r²SCAN", "program": "dft", "energy_above_hull_meV_per_atom": 12, "magnetic_order": "none"}, "notes_on_the_results": {"notes": ["The same calculation in plain r²SCAN gives 129.47 eV. Part of that difference is the core's own, and alike in all of the element's crystals."]}, "run_times": {"this_property": ["HSE06 single point (8 atoms, 32 k-points): 7 s on 16 vCPUs (AMD EPYC).", "r²SCAN DFPT permittivity and Born charges with their ground state (8 atoms, 108 k-points, further k-points of its own for the field's response): 14 s on 4 vCPUs (AMD EPYC).", "pydefect, image-charge correction: 2 s on 4 vCPUs (AMD EPYC).", "HSE06 ΔSCF core-level binding energy from a ground state and a spin-polarised core-hole run (32 atoms, 2×2×2 k-mesh): 4.0 min on 16 vCPUs (AMD EPYC).", "r²SCAN single point (8 atoms, 32 k-points): 4 s on 4 vCPUs (AMD EPYC).", "r²SCAN ΔSCF core-level binding energy from a ground state and a spin-polarised core-hole run (32 atoms, 2×2×2 k-mesh): 21 s on 16 vCPUs (AMD EPYC).", "Together these used 73 vCPU-minutes."]}}